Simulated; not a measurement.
{"material": "amorphous Hf₆₄Lu₃₀Ti₆ oxide", "nominal_atomic_percent": {"Hf": 22.46, "Lu": 10.53, "O": 64.91, "Ti": 2.11}, "how_its_cells_were_made": "The learned potential PET-MAD-S 1.6 cooled 6 melts of about 98 atoms (starting temperature 4000 to 4500 K) at 97 to 270 K/ps, with its pressure corrected to DFT's, to 45% of their starting temperature, and then to 300 K in a few ps. VASP, in r²SCAN+rVV10 without spin, then relaxed each glass's atoms and volume at 0 K. Springs kept the hot anions from pairing. So fast a quench leaves more disorder than a real glass has, and the composition may really crystallise or unmix.", "cell": "Number 3 of 5. One cell's values scatter about the glass's.", "atoms_in_the_cell": {"Hf": 22, "Lu": 10, "O": 63, "Ti": 2}, "structure": {"method": "A learned potential's quench, last relaxed in r²SCAN+rVV10 by our DFT code.", "cubic_cell_side_angstrom": 10.787, "positions_angstrom": {"Hf": [[2.31, 1.06, 0.55], [10.09, 5.81, 6.23], [7.86, 10.65, 7.93], [4.84, 10.45, 10.33], [8.71, 1.91, 2.56], [7.73, 2.0, 10.11], [6.22, 3.42, 4.44], [7.44, 7.15, 4.25], [2.08, 6.75, 7.52], [9.96, 7.66, 9.75], [7.41, 7.01, 7.98], [4.37, 8.31, 2.54], [7.16, 3.98, 8.0], [6.55, 10.74, 4.32], [0.01, 9.41, 7.22], [10.27, 0.04, 10.35], [2.58, 8.25, 10.31], [2.24, 0.91, 7.78], [4.61, 5.95, 5.47], [0.29, 3.59, 9.33], [2.05, 3.83, 6.33], [2.13, 5.35, 0.76]], "Lu": [[1.77, 7.43, 4.26], [4.1, 4.48, 9.04], [4.94, 9.06, 6.92], [1.1, 10.54, 3.26], [10.34, 1.69, 5.72], [0.4, 4.28, 3.55], [3.36, 2.7, 3.45], [5.19, 1.67, 6.83], [8.73, 4.96, 0.7], [7.55, 9.08, 1.75]], "O": [[10.23, 1.18, 3.61], [10.16, 3.86, 5.56], [1.06, 0.01, 6.14], [8.96, 1.1, 0.71], [7.79, 2.22, 4.38], [4.12, 9.01, 9.07], [3.1, 9.91, 0.57], [7.25, 0.38, 2.48], [9.28, 10.6, 6.5], [0.74, 5.13, 7.76], [3.86, 6.74, 3.84], [0.64, 1.9, 10.38], [10.78, 5.09, 10.75], [3.46, 7.62, 6.3], [9.53, 3.76, 2.33], [3.42, 5.25, 7.12], [5.12, 9.5, 4.09], [3.79, 0.05, 6.91], [6.31, 7.33, 6.06], [2.92, 6.43, 9.4], [8.8, 3.72, 9.48], [0.74, 10.63, 1.12], [1.58, 2.64, 4.77], [0.71, 7.76, 6.19], [2.53, 1.08, 2.51], [9.44, 7.43, 7.6], [9.45, 8.95, 0.56], [4.2, 4.6, 0.45], [4.52, 1.61, 0.75], [7.32, 3.16, 1.04], [5.14, 1.65, 4.69], [8.29, 6.6, 9.86], [6.35, 5.41, 4.4], [5.56, 9.32, 1.02], [0.76, 7.55, 0.35], [1.37, 5.5, 5.26], [2.14, 3.97, 9.92], [6.8, 8.87, 8.22], [7.21, 1.92, 7.83], [7.83, 9.12, 4.02], [6.46, 10.66, 6.39], [0.01, 8.65, 3.35], [8.85, 6.8, 1.94], [9.28, 6.44, 4.58], [0.93, 10.52, 8.79], [3.31, 0.91, 9.51], [3.39, 2.7, 7.49], [1.04, 8.07, 8.72], [0.81, 2.49, 7.51], [2.07, 3.9, 2.14], [5.94, 3.71, 6.45], [5.27, 3.45, 2.68], [6.0, 5.62, 8.44], [6.33, 7.47, 2.61], [9.21, 1.14, 8.98], [5.95, 3.24, 9.66], [2.65, 9.07, 3.3], [9.43, 9.46, 8.93], [3.26, 7.16, 1.1], [0.9, 6.21, 2.55], [3.86, 4.13, 4.96], [6.68, 0.28, 9.76], [8.29, 5.28, 7.06]], "Ti": [[10.49, 7.58, 1.98], [5.34, 3.24, 0.85]]}}, "density": {"method": "The volume that VASP's r²SCAN+rVV10 gave after the learned potential's quench.", "known_error": "It was 4% from the measured density (root mean square) in 45 oxide glasses and dense films.", "g_per_cm3": 8.97}, "thermal_conductivity": {"method": "Calculated by the harmonic theory of Allen and Feldman, in r²SCAN+rVV10 without spin, by our plane-wave PAW DFT code. That relaxed the cell's atoms again at its volume, to 0.003 eV/Å, and found its force constants by perturbation theory, at 500 eV and Γ. They were interpolated to 4×4×4 wavevectors, with the long-ranged forces of the Born charges. A mode's diffusivity sums its couplings to the others by the heat flux, and we gave that sum's delta function a Gaussian's standard deviation of 1.1 meV, which is four spacings of the lower half of the modes. The modes have Bose–Einstein statistics, and the structure is frozen at every temperature. Anharmonicity, the long free paths of sound waves, any electrons' heat and a film's interfaces are left out.", "known_error": "It usually reads low, and it failed its check on films. For about 55 bulk oxide glasses at room temperature, it gave a median 0.8 of the measured value, and 0.65 to 1.1 for eight in ten. About a quarter of those were measured as diffusivities, which we multiplied by our own heat capacities. For 19 oxide and nitride films the median was 0.8 too, but that range was 0.5 to 1.6, and it predicted the changes between one laboratory's films no better than assuming none. In–Zn and In–Ga–Zn oxides read 0.45 to 0.75, and no oxide of Hf or Zr could be checked. Other temperatures are nearly unchecked, and the cold values can be much lower still, as Si₃N₄'s was at 100 K.", "cautions": ["Some of these results are doubtful; see the notes after them."], "at_300_k_w_per_m_k": 0.771, "along_x_y_and_z_at_300_k_w_per_m_k": [0.778, 0.796, 0.739], "by_temperature_w_per_m_k": {"100 K": 0.384, "150 K": 0.524, "200 K": 0.633, "250 K": 0.713, "300 K": 0.771, "400 K": 0.843, "500 K": 0.884, "600 K": 0.908}, "notes_on_the_results": {"cautions": ["In this cell, some interpolated modes away from Γ are imaginary, and are left out."]}}, "dielectric_response": {"method": "Perturbation theory in r²SCAN+rVV10 by our DFT code, on a shifted 2×2×2 mesh, with the ions' part from the harmonic modes at Γ. One soft mode can dominate that part in a cell.", "known_error": "These weren't themselves checked against measurements. In 356 oxide cells both constants were a median 2% above those of a method in VASP, whose static constant erred by about 25% against measured oxides. That one was 1.6 to 1.8 times too high for five of nine films with much La or Zr, and only 0.4 to 0.6 of the four highest measured constants, those of Nb₂O₅, SrTa₂O₆, LaLuO₃ and a bismuth borate.", "electronic_dielectric_constant": 4.2, "static_dielectric_constant": 19.3, "mean_born_charges_e": {"Hf": 4.89, "Lu": 3.8, "O": -2.45, "Ti": 4.33}}, "notes_on_the_results": {"remarks": ["2 of the 6 melts showed Bragg peaks at first, and ended amorphous only when cooled again, faster.", "One melt gave no relaxation. The relaxation stalled."]}, "run_times": ["r²SCAN+rVV10 relaxation, perturbation theory with a field and Allen–Feldman sums in our DFT code (97 atoms): 852 s on 16 vCPUs (AMD EPYC)."]}